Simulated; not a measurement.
{"title": "F* + H* → HF(g), at two bonded surface atoms (Ge–F and Sn–H) on otherwise H-covered Ge(110)", "sort": "recombinative desorption", "process": "epitaxy on Ge from the vapour, or its doping, pretreatment or contamination", "equation": "F* + H* → HF(g)", "surface": "H-covered Ge(110): unreconstructed. Each dangling bond bears H, except at the reacting site. The site is two bonded surface atoms (Ge and Sn), of which the first bears F and the second H. In the equation, * marks a group on the surface.", "series": [{"series": "recombinative desorption, as the reaction changes (crystal: Ge; face: (110); cover of the other sites: H; site: two bonded surface atoms; site's atoms: Ge and Sn)", "what_changes": "the reaction", "here": "F* + H* → HF(g), at two bonded surface atoms (Ge–F and Sn–H)"}, {"series": "recombinative desorption, as the site's atoms change (reaction: F* + H* → HF(g); crystal: Ge; face: (110); cover of the other sites: H; site: two bonded surface atoms)", "what_changes": "the site's atoms", "here": "at two bonded surface atoms (Ge–F and Sn–H)"}, {"series": "recombinative desorption, as the face changes (reaction: F* + H* → HF(g); crystal: Ge; cover of the other sites: H; site's atoms: Ge and Sn)", "what_changes": "the face", "here": "(110), at two bonded surface atoms (Ge–F and Sn–H)"}, {"series": "recombinative desorption, as the site changes (reaction: F* + H* → HF(g); crystal: Ge; face: (110); cover of the other sites: H; site's atoms: Ge and Sn)", "what_changes": "the site", "here": "at two bonded surface atoms (Ge–F and Sn–H)"}], "method": {"slab": "The slab has 5 atomic layers, and was built at the bulk's r²SCAN+rVV10 lattice constants. Its lowest layer is held, as is the underside's ending of H. The top's reconstruction and cover were chosen, and weren't tested against others. For this record DFT relaxed all but the 24 held atoms of the slab's 84 (SnGe₅₉H₂₃F), in a periodic cell of 12.00 by 11.31 Å at 90° (1.36 nm²) that is 22.5 Å high.", "dft": "Plane-wave PAW DFT in our DFT code, with a cutoff of 570 eV (around which the plane waves fade out), a 2×2 mesh of k-points shifted from Γ by 0.5 and 0.5 of a step, Gaussian smearing of 0.02 eV and a dipole correction. Each gas is one molecule in a box, at the same cutoff. Structures were converged on r²SCAN+rVV10's own forces, to 0.03 eV/Å unless a doubt says otherwise, by our optimiser, in which a learned potential only chooses the next point. Each energy is then a single point with a search for lower electronic states, magnetic ones included. The values in HSE06-D3(BJ), rev-vdW-DF2 and RPBE are such single points on r²SCAN+rVV10's structures, and not those methods' own minima or saddles. RPBE has no dispersion term, so can put a state that dispersion binds, as it does a large adsorbed molecule, far too high.", "search": "Paths were searched with the potential PET-MAD (PET-MAD-S 1.6, learned from r²SCAN without spin), with D3(BJ) added. From 3 choices of reacting atoms it relaxed 189 poses with the bonds half made, tried to climb from 3 of them to saddles, and drove the bonds from 20 other starts, and found 23 paths, repeats included. One of the lowest paths was then tried in DFT. Each saddle has a negative curvature in DFT, and was followed down on both sides. A lower path, or another reaction altogether, may exist.", "clusters": "A value “on a cluster” is the slab's in HSE06-D3(BJ), plus the named method's less HSE06-D3(BJ)'s on H13FGe5Sn, which is cut from each structure around the reacting atoms, with H on its 10 cut bonds. A gas is its own cluster. Those runs are our DFT code's, all-electron and scalar-relativistic, with the functionals in x2c-TZVPPall with added diffuse functions, and with no counterpoise correction. CCSD(T) is on restricted Hartree–Fock orbitals, with a frozen core and frozen natural orbitals, in x2c-TZVPPall, and MP2 adds the step to x2c-QZVPPall with diffuse functions, without extrapolating. Whatever the cluster leaves out, such as most of a molecule's binding by dispersion, stays the hybrid's. As a test of the cut, the change from r²SCAN+rVV10 to HSE06-D3(BJ) in the barrier differs by 0.01 eV between cluster and slab, or 0% of that value.", "zero_point_terms": "They are harmonic, from the vibrations of 10 atoms at and around the reacting bonds, with all the others held. Each is for r²SCAN+rVV10's own states, and needn't suit a method whose value is between others.", "warnings": "The optimiser's points go through the program's interface for dynamics, which can warn of a trajectory's energy whenever the search jumps to an unrelated structure. A real change of electronic state at a given structure shows against its single point, and is then listed as a doubt."}, "known_errors": ["This sort of step missed our check against measurements. Against 6 measured barriers to the desorption of H₂ from Si, Ge and diamond, and of HCl and HBr from Ge, with zero-point terms added and the lowest of our mechanisms for each, r²SCAN+rVV10 was off by 0.33 eV on average (15% of their mean size), and too high in 4. On the same structures the error was 0.34 eV (15%) in HSE06-D3(BJ), 0.43 eV (19%) in rev-vdW-DF2, 0.49 eV (21%) in RPBE. Of 8 differences over 0.3 eV between those cases, r²SCAN+rVV10 had the right sign in 8, and was off by 0.63 eV (39%) on average. Most of the references rest on desorption peaks with an assumed prefactor, and are uncertain by about 15%. The largest misses, on diamond, are each for one mechanism. ", "In 94 random steps of this kind, a second search with two to four times the tries found a path more than 0.1 eV lower, or one with no barrier, in 6, where barriers averaged 1.0 eV. Six slower ones hadn't ended, and neither search can find a mechanism that wasn't among its routes.", "On our structures, mostly of non-metals, VASP's single points repeated 133 of r²SCAN+rVV10's barriers to 0.008 eV on average (1% of their mean size), and 159 reaction energies to 0.012 eV (1%). A finer k-mesh moved such values by under 0.01 eV on average (under 1%), and by 0.17 eV at most.", "Energies are electronic ones, extrapolated to no smearing, with no zero-point, thermal or entropy terms and no spin–orbit coupling. They hold for this slab and coverage, and the slab's size wasn't varied for this case."], "reacting_bonds": {"site_and_mechanism": "the two groups join and leave", "bonds_to_form": ["F83–H84"], "bonds_to_break": ["Sn4–H84"], "bonds_free_to_break_or_stay": ["Ge8–F83"]}, "outcome": "One saddle was found on the path.", "values": [{"quantity": "barrier", "definition": "The energy of the saddle less that of the surface before the step.", "eV": {"r²SCAN+rVV10": 1.95, "CCSD(T) on a cluster": 2.18, "HSE06-D3(BJ)": 2.05, "rev-vdW-DF2": 1.73, "RPBE": 1.82, "ωB97M-V on a cluster": 2.22}, "agreement": "The slab's 3 methods with dispersion span 0.32 eV, or 16% of r²SCAN+rVV10's value.", "zero_point_term_to_add_eV": {"r²SCAN+rVV10": -0.07}}, {"quantity": "reverse barrier", "definition": "The energy of the saddle less that of the path's end.", "eV": {"r²SCAN+rVV10": 0.91, "CCSD(T) on a cluster": 1.21, "HSE06-D3(BJ)": 1.12, "rev-vdW-DF2": 1.05, "RPBE": 1.12, "ωB97M-V on a cluster": 1.14}, "agreement": "The slab's 3 methods with dispersion span 0.21 eV, or 23% of r²SCAN+rVV10's value.", "zero_point_term_to_add_eV": {"r²SCAN+rVV10": -0.13}}, {"quantity": "reaction energy", "definition": "The energy of the products apart less that of the surface before the step. It's negative where the step releases energy. The surface after is the lowest of 3 relaxed forms.", "eV": {"r²SCAN+rVV10": 1.37, "CCSD(T) on a cluster": 1.24, "HSE06-D3(BJ)": 1.23, "rev-vdW-DF2": 0.96, "RPBE": 0.71, "ωB97M-V on a cluster": 1.43}, "agreement": "The slab's 3 methods with dispersion agree on the sign, and span 0.41 eV, or 30% of r²SCAN+rVV10's value. RPBE, without dispersion, has the same sign as r²SCAN+rVV10.", "zero_point_term_to_add_eV": {"r²SCAN+rVV10": 0.01}}, {"quantity": "reaction energy before anything leaves", "definition": "The energy of the path's end less that of the surface before the step.", "eV": {"r²SCAN+rVV10": 1.04, "CCSD(T) on a cluster": 0.97, "HSE06-D3(BJ)": 0.93, "rev-vdW-DF2": 0.68, "RPBE": 0.69, "ωB97M-V on a cluster": 1.08}, "agreement": "The slab's 3 methods with dispersion agree on the sign, and span 0.36 eV, or 35% of r²SCAN+rVV10's value. RPBE, without dispersion, has the same sign as r²SCAN+rVV10.", "zero_point_term_to_add_eV": {"r²SCAN+rVV10": 0.06}}, {"quantity": "desorption energy of what leaves", "definition": "The energy of the products apart less that of the path's end. It includes the surface's relaxation afterwards, and no barrier to it was searched for.", "eV": {"r²SCAN+rVV10": 0.33, "CCSD(T) on a cluster": 0.27, "HSE06-D3(BJ)": 0.3, "rev-vdW-DF2": 0.28, "RPBE": 0.02, "ωB97M-V on a cluster": 0.35}, "agreement": "The slab's 3 methods with dispersion agree on the sign, and span 0.05 eV, or 15% of r²SCAN+rVV10's value.", "zero_point_term_to_add_eV": {"r²SCAN+rVV10": -0.05}}], "rate_constants": {"about": "log₁₀ of rates in s⁻¹ over one saddle at one site, by harmonic transition-state theory. Each takes its method's energies, and r²SCAN+rVV10's quantum vibrations of the atoms that the zero-point terms cover, with those under 50 cm⁻¹ raised to that. The spread is that of the methods with dispersion. It isn't the whole error, since tunnelling, other paths, anharmonic motion and the other atoms' entropy are left out. None is given where a barrier is too low for the theory, or from a molecule that the method binds by under 3kT. They haven't been checked against measurements, and aren't rates of growth or etching.", "tables": [{"of": "From the surface before the step over the saddle.", "rates": [{"celsius": 300, "log10_per_second": {"r²SCAN+rVV10": -3.5, "CCSD(T) on a cluster": -5.6, "HSE06-D3(BJ)": -4.4, "rev-vdW-DF2": -1.6, "RPBE": -2.4, "ωB97M-V on a cluster": -5.9}, "spread_in_decades": 4.3}, {"celsius": 400, "log10_per_second": {"r²SCAN+rVV10": -1.1, "CCSD(T) on a cluster": -2.8, "HSE06-D3(BJ)": -1.8, "rev-vdW-DF2": 0.6, "RPBE": -0.1, "ωB97M-V on a cluster": -3.1}, "spread_in_decades": 3.7}, {"celsius": 500, "log10_per_second": {"r²SCAN+rVV10": 0.8, "CCSD(T) on a cluster": -0.7, "HSE06-D3(BJ)": 0.1, "rev-vdW-DF2": 2.2, "RPBE": 1.6, "ωB97M-V on a cluster": -1.0}, "spread_in_decades": 3.2}]}, {"of": "Backwards from the path's end over the saddle. The molecule can desorb instead, so this doesn't rank gases by how readily they react.", "rates": [{"celsius": 300, "log10_per_second": {"r²SCAN+rVV10": 5.1, "CCSD(T) on a cluster": 2.4, "HSE06-D3(BJ)": 3.2, "rev-vdW-DF2": 3.8, "RPBE": null, "ωB97M-V on a cluster": 3.0}, "spread_in_decades": 2.7}, {"celsius": 400, "log10_per_second": {"r²SCAN+rVV10": 6.1, "CCSD(T) on a cluster": 3.8, "HSE06-D3(BJ)": 4.5, "rev-vdW-DF2": 5.0, "RPBE": null, "ωB97M-V on a cluster": 4.4}, "spread_in_decades": 2.3}, {"celsius": 500, "log10_per_second": {"r²SCAN+rVV10": 6.8, "CCSD(T) on a cluster": 4.9, "HSE06-D3(BJ)": 5.4, "rev-vdW-DF2": 5.9, "RPBE": null, "ωB97M-V on a cluster": 5.3}, "spread_in_decades": 1.9}]}]}, "states": {"about": "All of these are r²SCAN+rVV10's, unless a key names another method. An atom's number is its place in the cell, and a bonded neighbour is any atom within about 1.3 times the sum of the covalent radii, which at a saddle can be a mere contact. Energies count from the surface before the step, with any arriving gas far away. An imaginary wavenumber is from DFT's curvature along a direction that the optimiser's model gave, so its size is a lower limit. Stiff vibrations are the harmonic ones above 1300 cm⁻¹, of the atoms around the reacting bonds alone. Bader's charges are left out where their basins were doubtful, and on a slab with covalent bonds between like atoms, where their signs can mislead. Löwdin's are on another scale, and are too positive by the electrons that their orbitals miss, as their mean shows. A slab's gap and edges are those of the whole thin slab at its k-points, surface states and underside included, so they aren't the material's own. Those points omit Γ, so they can overstate even the slab's gap, and serve only to compare states. Where a molecule has no bound empty level, its LUMO is a state of its box. The dipole is the whole cell's, and is positive where its positive end is on top.", "in_order": [{"state": "the surface before the step", "is": "a minimum", "energy_eV": 0.0, "lengths_Å": {"F83–H84": 4.27, "Sn4–H84": 1.72, "Ge8–F83": 1.77}, "stiff_vibrations_per_cm": [1855, 2048, 2052], "bonded_neighbours_Å": {"Sn4": "H84 1.72, Ge7 2.58, Ge8 2.60, Ge16 2.63", "Ge8": "F83 1.77, Ge5 2.42, Ge20 2.43, Sn4 2.60", "F83": "Ge8 1.77", "H84": "Sn4 1.72"}, "loewdin_charges_e": {"Sn4": 0.31, "Ge8": 0.51, "F83": -0.49, "H84": -0.07, "mean of all atoms": 0.03}, "gap_eV": {"r²SCAN+rVV10": 2.11, "HSE06-D3(BJ)": 2.48}, "band_edges_from_the_vacuum_eV": {"r²SCAN+rVV10": {"highest_filled": -5.16, "lowest_empty": -3.05}, "HSE06-D3(BJ)": {"highest_filled": -5.33, "lowest_empty": -2.85}}, "dipole_e_Å": -0.15}, {"state": "the path's start", "is": "a minimum", "energy_eV": 0.0, "lengths_Å": {"F83–H84": 4.28, "Sn4–H84": 1.72, "Ge8–F83": 1.77}}, {"state": "the saddle", "is": "a saddle", "energy_eV": 1.95, "lengths_Å": {"F83–H84": 1.32, "Sn4–H84": 1.95, "Ge8–F83": 1.98}, "angles_deg": {"Sn4–H84–F83": 133, "Ge8–F83–H84": 83}, "imaginary_wavenumber_per_cm": 1147, "stiff_vibrations_per_cm": [2034, 2050], "bonded_neighbours_Å": {"Sn4": "H84 1.95, Ge8 2.62, Ge7 2.62, Ge16 2.66", "Ge8": "F83 1.98, Ge5 2.41, Ge20 2.42, Sn4 2.62", "F83": "Ge8 1.98", "H84": "Sn4 1.95"}, "loewdin_charges_e": {"Sn4": 0.07, "Ge8": 0.37, "F83": -0.44, "H84": 0.22, "mean of all atoms": 0.03}, "gap_eV": {"r²SCAN+rVV10": 1.67, "HSE06-D3(BJ)": 2.05}, "dipole_e_Å": -0.13}, {"state": "the path's end", "is": "a minimum", "energy_eV": 1.04, "lengths_Å": {"F83–H84": 0.94, "Sn4–H84": 4.28, "Ge8–F83": 2.62}, "stiff_vibrations_per_cm": [2002, 2039, 3539], "bonded_neighbours_Å": {"Sn4": "Ge8 2.63, Ge7 2.68, Ge16 2.76", "Ge8": "Ge5 2.43, Ge20 2.43, Sn4 2.63", "F83": "H84 0.94", "H84": "F83 0.94"}, "loewdin_charges_e": {"Sn4": 0.11, "Ge8": 0.19, "F83": -0.42, "H84": 0.48, "mean of all atoms": 0.03}, "gap_eV": {"r²SCAN+rVV10": 1.27, "HSE06-D3(BJ)": 1.63}, "dipole_e_Å": -0.04}, {"state": "the surface after the step", "is": "a minimum", "stiff_vibrations_per_cm": [2011, 2038], "bonded_neighbours_Å": {"Sn4": "Ge8 2.62, Ge7 2.68, Ge16 2.79", "Ge8": "Ge5 2.42, Ge20 2.43, Sn4 2.62"}, "loewdin_charges_e": {"Sn4": 0.12, "Ge8": 0.1, "mean of all atoms": 0.03}, "gap_eV": {"r²SCAN+rVV10": 0.99, "HSE06-D3(BJ)": 1.34}, "band_edges_from_the_vacuum_eV": {"r²SCAN+rVV10": {"highest_filled": -4.98, "lowest_empty": -3.98}, "HSE06-D3(BJ)": {"highest_filled": -5.12, "lowest_empty": -3.78}}, "dipole_e_Å": -0.03}, {"state": "the leaving gas", "is": "a molecule of HF", "lengths_Å": {"F83–H84": 0.92}, "stiff_vibrations_per_cm": [4092], "bonded_neighbours_Å": {"F83": "H84 0.92", "H84": "F83 0.92"}, "loewdin_charges_e": {"F83": -0.46, "H84": 0.53, "mean of all atoms": 0.04}, "homo_lumo_gap_eV": {"r²SCAN+rVV10": 9.74, "HSE06-D3(BJ)": 10.74}}]}, "structures": {"about": "Positions in Å of the reacting groups and the atoms that hold them, with the vacuum along +z. The slab is periodic in its plane, so two bonded atoms may be printed a cell apart. The minima and saddles are r²SCAN+rVV10's.", "the path's start": "Sn4 1.97 4.23 15.42; Ge5 6.05 4.25 15.20; Ge7 -0.12 5.74 15.25; Ge8 4.11 5.68 15.17; Ge16 2.00 2.79 13.22; Ge20 4.01 7.10 13.19; F83 4.27 6.83 16.52; H84 1.98 3.22 16.82", "the saddle": "Sn4 1.91 4.00 15.61; Ge5 6.01 4.25 15.12; Ge7 -0.05 5.70 15.23; Ge8 3.95 5.49 14.91; Ge16 1.99 2.74 13.27; Ge20 4.02 7.20 13.20; F83 3.81 6.02 16.81; H84 3.05 4.94 16.89", "the path's end": "Sn4 1.88 3.88 15.91; Ge5 5.97 4.28 15.16; Ge7 -0.02 5.65 15.26; Ge8 3.81 5.37 14.92; Ge16 2.05 2.90 13.34; Ge20 3.98 7.07 13.20; F83 3.82 7.28 16.71; H84 3.13 7.92 16.58"}, "run_times": ["relaxations with the learned potential PET-MAD and D3(BJ) (84 atoms): 26 s on 8 vCPUs (AMD EPYC).", "search for the step's paths with the learned potential PET-MAD and D3(BJ) (84 atoms): 817 s on 16 vCPUs (Intel Xeon).", "r²SCAN+rVV10 relaxation in our DFT code, with the learned potential PET-MAD choosing the steps, 4 runs (82 to 84 atoms): 91 to 303 s each on 16 vCPUs (AMD EPYC, Intel Xeon).", "r²SCAN+rVV10 single point in our DFT code, with a search for lower electronic states, 8 runs (82 to 84 atoms): 186 to 780 s each on 16 vCPUs (AMD EPYC, AMD EPYC 9755, Intel Xeon).", "r²SCAN+rVV10 search for saddles and their ends in our DFT code, with the learned potential PET-MAD choosing the steps (84 atoms): 634 s on 16 vCPUs (AMD EPYC).", "r²SCAN+rVV10 relaxation of a molecule in our DFT code, with the learned potential PET-MAD choosing the steps (2 atoms): 15 s on 8 vCPUs (AMD EPYC).", "r²SCAN+rVV10 single point of a molecule in our DFT code, with a search for lower electronic states (2 atoms): 18 s on 8 vCPUs (AMD EPYC 9755).", "rev-vdW-DF2 single point of a molecule in our DFT code, with a search for lower electronic states (2 atoms): 12 s on 8 vCPUs (AMD EPYC 9755).", "RPBE single point of a molecule in our DFT code, with a search for lower electronic states (2 atoms): 6 s on 8 vCPUs (AMD EPYC 9755).", "HSE06-D3(BJ) single point of a molecule in our DFT code, with a search for lower electronic states (2 atoms): 12 s on 8 vCPUs (AMD EPYC 9755).", "rev-vdW-DF2 single point in our DFT code, with a search for lower electronic states (84 atoms): 97 s on 16 vCPUs (AMD EPYC).", "RPBE single point in our DFT code, with a search for lower electronic states (84 atoms): 120 s on 16 vCPUs (AMD EPYC).", "HSE06-D3(BJ) single point in our DFT code, with a search for lower electronic states (84 atoms): 909 s on 16 vCPUs (AMD EPYC).", "rev-vdW-DF2 single points on 3 structures in our DFT code, with a search for lower electronic states (84 atoms): 481 s on 16 vCPUs (Intel Xeon).", "RPBE single points on 3 structures in our DFT code, with a search for lower electronic states (84 atoms): 273 s on 16 vCPUs (AMD EPYC).", "HSE06-D3(BJ) single points on 3 structures in our DFT code, with a search for lower electronic states (84 atoms): 2,930 s on 16 vCPUs (AMD EPYC).", "r²SCAN+rVV10 force constants by finite differences in our DFT code, 4 runs (82 to 84 atoms): 866 to 2,709 s each on 16 vCPUs (AMD EPYC, Intel Xeon).", "r²SCAN+rVV10 force constants by finite differences in our DFT code (2 atoms): 36 s on 8 vCPUs (AMD EPYC).", "single points of a molecule or a capped cluster in HSE06-D3(BJ), ωB97M-V, r²SCAN+rVV10, in a triple-zeta basis, in our DFT code, 5 runs (2 to 20 atoms): 3 to 73 s each on 8 vCPUs (AMD EPYC 9755, Intel Xeon).", "CCSD(T) of a molecule or a capped cluster in a triple-zeta basis, with MP2 in a quadruple-zeta one, in our DFT code, 4 runs (18 to 20 atoms): 59 to 174 s each on 32 vCPUs (AMD EPYC, Intel Xeon).", "CCSD(T) of a molecule or a capped cluster in a triple-zeta basis, with MP2 in a quadruple-zeta one, in our DFT code (2 atoms): 4 s on 8 vCPUs (AMD EPYC 9755)."]}